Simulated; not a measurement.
{"formula": "ZnCoF5", "space_group": "C2/c", "property": "electric field gradients and quadrupole couplings", "method": {"name": "r²SCAN+U (U = 2.3 eV on Co)", "program": "dft", "known_error": "In our tests on 74 crystals, none a known magnet or with a U, 83 quadrupole couplings lay typically 10% from the measured ones, but small ones can be far off, and in four salts with nearly degenerate d orbitals Fe's Mössbauer splittings were mostly 1.6 to 3 times too large."}, "notes": ["The gradients are for atoms at rest. Vzz is the tensor's principal value of largest size. A coupling is the size of eQVzz/h, for the isotope's tabulated quadrupole moment Q (Stone, IAEA, INDC(NDS)-0833, 2021). A site's number counts its element's sites in the structure's order.", "The gradients are those of the magnetic state, whose order, uneven filling of the orbitals or slight distortion can give a site a gradient or an asymmetry that the structure's symmetry forbids. Where it makes a site's atoms differ, the largest is given. An NQR line leaves out the hyperfine field of that order, which would split it.", "The remaining notes are on the crystal's structure and ground state.", "In our tests on five chlorides and bromides, the gap in r²SCAN with a U was up to 1.5 eV too narrow. We have tested no fluoride, whose gap may be several eV too narrow.", "r²SCAN+U can choose the wrong magnetic order, or give one to a crystal that really has none."], "caution": "Some of these results are doubtful; see the notes after them.", "structure": {"cell": {"a": 8.427, "b": 6.114, "c": 7.343, "beta": 116.22}, "sites": [["Zn", "4e", 0, 0.4689, 0.25], ["Co", "4a", 0, 0, 0], ["F", "4e", 0, 0.1224, 0.25], ["F", "8f", 0.0297, 0.3057, 0.9587], ["F", "8f", 0.2399, 0.0445, 0.6351]], "relaxed_in": "r²SCAN+U (U = 2.3 eV on Co)", "starting_structure": "a calculated one from the Materials Project"}, "values": {"sites": {"Zn": {"Vzz_1e21_V_per_m2": 2.6, "asymmetry": 0.82, "isotope": "67Zn", "quadrupole_coupling_size_MHz": 7.68, "highest_NQR_line_MHz": 2.09}, "Co": {"Vzz_1e21_V_per_m2": 17.2, "asymmetry": 0.41, "Vzz_axis": "towards a neighbouring F", "isotope": "59Co", "quadrupole_coupling_size_MHz": 175, "highest_NQR_line_MHz": 36.8}, "F1": {"Vzz_1e21_V_per_m2": -8.99, "asymmetry": 0.64}, "F2": {"Vzz_1e21_V_per_m2": 9.96, "asymmetry": 0.41}, "F3": {"Vzz_1e21_V_per_m2": 13.2, "asymmetry": 0.1}}}, "ground_state": {"method": "r²SCAN+U", "program": "dft", "energy_above_hull_meV_per_atom": 33, "magnetic_order": "antiferromagnetic"}, "notes_on_the_results": {"notes": ["By Löwdin's projections, Co's d orbitals hold 6.70 electrons, and dxy + dx²−y² − (dxz + dyz)/2 − dz² is +0.74, with z along the axis of Vzz. These counts move charge from anions to cations, so they compare only between sites with like neighbours, and to about 0.03 electron. A positive imbalance makes Vzz more positive, but uneven p orbitals, which aren't counted, often outweigh it.", "Where the asymmetry is near 1, Vzz's sign and axis say little.", "The remaining notes are on the crystal's structure and ground state.", "The electrons with a U may settle in several states, and this is the lowest that a search found in this cell."]}, "run_times": {"this_property": ["r²SCAN+U single point with electric field gradients (28 atoms, 120 k-points, spin-polarised): 48 s on 16 vCPUs (AMD EPYC).", "r²SCAN+U single point (28 atoms, 120 k-points, spin-polarised): 84 s on 16 vCPUs (AMD EPYC).", "Together these used 35 vCPU-minutes."]}}